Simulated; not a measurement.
{"formula": "C30H22", "space_group": "P-1", "property": "effective masses", "method": {"name": "r²SCAN+rVV10 without spin–orbit coupling or phonons, as the bare bands' conductivity masses, averaged over each edge's carriers at 300 K", "program": "The DFT code and BoltzTraP2 26.3.1"}, "notes": ["A carrier's mass is the harmonic mean over directions.", "The distance to the next band is the least at one k-point, among the states within 0.1 eV of the edge.", "Values are capped at 50 mₑ. A heavier mass is only rough, and the interpolation's noise can make it far too light.", "Coordinates of k are in the reciprocal axes of the conventional cell.", "The remaining notes are on the crystal's structure and ground state.", "In a crystal of molecules, the gap in r²SCAN+rVV10 was typically 35 to 45% narrower than by G₀W₀ in our tests."], "caution": "Some of these results are doubtful; see the notes after them.", "values": {"electron_mass_mₑ": 2.5, "electron_masses_by_direction_mₑ": {"at 6° from [10−1]": 1.0, "at 15° from the normal to the ac plane": 6.1, "at 30° from the normal to the bc plane": 28}, "electron_density_of_states_mass_mₑ": 5.0, "effective_density_of_conduction_states_at_300_K_per_cm3": 2.8e+20, "conduction_bottom_at": "near k = (0.28, 0.03, 0.28)", "distance_to_the_next_conduction_band_eV": 0.27, "hole_mass_mₑ": 4.9, "hole_masses_by_direction_mₑ": {"at 17° from b": 2.4, "at 9° from [1−1−1]": 5.4, "at 31° from the normal to the bc plane": "over 50"}, "hole_density_of_states_mass_mₑ": 7.3, "effective_density_of_valence_states_at_300_K_per_cm3": 4.9e+20, "valence_top_at": "near k = (0.31, 0.49, −0.16)", "distance_to_the_next_valence_band_eV": 0.46}, "structure": {"cell": {"a": 5.945, "b": 8.322, "c": 10.621, "alpha": 105.59, "beta": 92.02, "gamma": 93.05}, "sites": [["C", "2i", 0.0125, 0.3467, 0.3124], ["C", "2i", 0.0908, 0.2952, 0.0845], ["C", "2i", 0.1151, 0.6428, 0.9386], ["C", "2i", 0.1542, 0.2904, 0.2106], ["C", "2i", 0.151, 0.0676, 0.7122], ["C", "2i", 0.1937, 0.5897, 0.7094], ["C", "2i", 0.1952, 0.1865, 0.6448], ["C", "2i", 0.2555, 0.5848, 0.8368], ["C", "2i", 0.3225, 0.0239, 0.787], ["C", "2i", 0.3471, 0.5382, 0.6013], ["C", "2i", 0.3912, 0.6458, 0.523], ["C", "2i", 0.4119, 0.2623, 0.6495], ["C", "2i", 0.4162, 0.7843, 0.2772], ["C", "2i", 0.4583, 0.3885, 0.5769], ["C", "2i", 0.4612, 0.9016, 0.2079], ["H", "2i", -0.0172, 0.0083, 0.7061], ["H", "2i", 0.0636, 0.3431, 0.4105], ["H", "2i", 0.0607, 0.2209, 0.5873], ["H", "2i", 0.1656, 0.6382, 0.0365], ["H", "2i", 0.2007, 0.2519, 0.0046], ["H", "2i", 0.2481, 0.7244, 0.2721], ["H", "2i", 0.3146, 0.2437, 0.2306], ["H", "2i", 0.2867, 0.9321, 0.8405], ["H", "2i", 0.3136, 0.7647, 0.5448], ["H", "2i", 0.3272, 0.9335, 0.1488], ["H", "2i", 0.4159, 0.5375, 0.8561]], "relaxed_in": "r²SCAN+rVV10", "starting_structure": "a measured one from the Crystallography Open Database"}, "ground_state": {"method": "r²SCAN+rVV10", "program": "dft", "energy_above_hull_meV_per_atom": 158, "magnetic_order": "none"}, "notes_on_the_results": {"notes": ["Holes, whose edge lies at a point near k = (0.31, 0.49, −0.16): 2.41 mₑ at 17° from b, 5.42 at 9° from [1−1−1] and 56 at 31° from the normal to the bc plane, with a harmonic mean of 4.86. Their density-of-states mass, with all bands and valleys, is 7.25 mₑ. At the edge's own wavevector, the next band lies 0.66 eV lower. Among the states within 0.1 eV of the edge, that vertical distance falls to about 0.46 eV."], "on_the_method": {"known_error": "We have no test on crystals of molecules or on bands as narrow as its holes', whose masses depend strongly on the functional, and whose real carriers often hop as small polarons."}}, "run_times": {"this_property": ["r²SCAN+rVV10 single point with band energies, 6 runs (52 atoms, 24 k-points): from 7 s (bands at 2 k-points) to 52 s (bands at 320 k-points) on 16 vCPUs (AMD EPYC), summing to 2.6 min.", "BoltzTraP2, band interpolation and Boltzmann transport (52 atoms, 3 bands, 575 irreducible k-points): 6 s on 4 vCPUs (Intel Xeon).", "Together these used 43 vCPU-minutes."]}}